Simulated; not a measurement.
{"formula": "Sr2MgGa3Ge4", "space_group": "P-4m2", "property": "relaxed structure and formation energy", "method": {"name": "r²SCAN", "program": "dft", "known_error": "On alloys and other crystals with few anions or none in our tests, it missed measured formation enthalpies by 0.05 eV per atom and volumes by 1.5% on average. Its competing phases and elements may have used any of our builds. Put on one zero, their energies agreed within 0.13 meV per atom in nine of ten, but about one magnetic run in fifty ended in another state."}, "notes": ["A learned potential took the relaxation's first steps, and DFT finished it. No distortion of lower symmetry was looked for, except any that an order of spins or orbitals brings, so the crystal may be unstable against one.", "The hull is built from a list of measured and predicted phases of these elements, in the same method. Most of those were relaxed by a learned potential and then loosely by DFT, which in a few left the potential's cell as it was.", "The states at the Fermi level are averaged over about 0.1 eV.", "A label such as Ga1 counts that element's sites, in the structure's order.", "The formation energy is relative to fcc Sr (ferromagnetic in r²SCAN, unlike the real metal; the moments lower that metal by about 8 meV per Sr atom), hcp Mg, α-Ga and diamond Ge.", "Our list of phases has no other structure of this formula, so none was compared."], "values": {"formation_energy_eV_per_atom": -0.383, "energy_above_hull_meV_per_atom": 78, "cohesive_energy_eV_per_atom": 3.32, "band_gap_eV": 0.0, "states_at_fermi_level_per_eV_per_atom": 0.26, "unenhanced_sommerfeld_coefficient_mJ_per_K2_per_mol_of_atoms": 0.61, "density_g_per_cm3": 5.22, "volume_Å3_per_atom": 22.24, "magnetic_order": "none", "dimensions_of_bonding": 3, "is_polar": false, "nearest_neighbours_Å": {"Ga–Ge": 2.53, "Mg–Ge": 2.71, "Sr–Ge": 3.37}, "neighbours": {"Sr": "8 Ge (4 at 3.37 and 4 at 3.55 Å), 7 Ga (4 at 3.53, 2 at 3.55 and 1 at 3.62 Å) and 2 Mg at 3.55 Å [1 more Ge at 4.05 Å]", "Mg": "4 Ge at 2.71 Å, 4 Ga at 3.30 Å and 4 Sr at 3.55 Å", "Ga1": "4 Ge at 2.71 Å, 4 Mg at 3.30 Å and 4 Sr at 3.55 Å", "Ga2": "5 Ge (1 at 2.53 and 4 at 2.62 Å) and 5 Sr (4 at 3.53 and 1 at 3.62 Å)", "Ge1 and Ge2": "4 Ga at 2.62 Å, 4 Ge at 3.30 Å and 4 Sr at 3.37 Å", "Ge3": "3 Ga (1 at 2.53 and 2 at 2.71 Å), 2 Mg at 2.71 Å and 4 Sr at 3.55 Å [1 more Sr at 4.05 Å]"}, "lowest_mixture_of_other_formulas": [{"formula": "Sr3Ga4Ge6", "space_group": "C2/m", "share_of_atoms": 0.715, "formation_energy_eV_per_atom": -0.468, "structure_is_by_analogy": true}, {"formula": "Mg2Ge", "space_group": "Fm-3m", "share_of_atoms": 0.15, "formation_energy_eV_per_atom": -0.351, "structure_is_from": "the Materials Project"}, {"formula": "SrGa4", "space_group": "I4/mmm", "share_of_atoms": 0.075, "formation_energy_eV_per_atom": -0.479, "structure_is_from": "the Materials Project"}, {"formula": "SrGaGe", "space_group": "P6_3/mmc", "share_of_atoms": 0.06, "formation_energy_eV_per_atom": -0.636, "structure_is_from": "the Materials Project"}], "energy_above_that_mixture_meV_per_atom": 78}, "structure": {"cell": {"a": 4.669, "c": 10.203}, "sites": [["Sr", "2g", 0, 0.5, 0.2619], ["Mg", "1a", 0, 0, 0], ["Ga", "1b", 0.5, 0.5, 0], ["Ga", "2g", 0, 0.5, 0.6168], ["Ge", "1c", 0.5, 0.5, 0.5], ["Ge", "1d", 0, 0, 0.5], ["Ge", "2g", 0, 0.5, 0.8648]], "relaxed_in": "r²SCAN", "before_relaxation": {"source": "a calculated one from the Alexandria database", "space_group": "P-4m2", "cell": {"a": 4.715, "c": 10.309}, "sites": [["Sr", "2g", 0, 0.5, 0.2638], ["Mg", "1a", 0, 0, 0], ["Ga", "1b", 0.5, 0.5, 0], ["Ga", "2g", 0, 0.5, 0.6162], ["Ge", "1c", 0.5, 0.5, 0.5], ["Ge", "1d", 0, 0, 0.5], ["Ge", "2g", 0, 0.5, 0.8642]]}}, "notes_on_the_results": {"notes": ["No moments survive from a start with parallel spins."]}, "run_times": {"relaxation_and_ground_state": ["The learned potential PET-MAD, first guess at the structure, which DFT may not use (10 atoms): 10 s on 4 vCPUs (AMD EPYC).", "r²SCAN single point, 4 runs (10 atoms): from 12 s (144 k-points, light settings) to 22 s (144 k-points, spin-polarised, light settings) on 4 vCPUs (AMD EPYC), summing to 72 s.", "r²SCAN relaxation (10 atoms, 192 k-points, 6 steps): 14 s on 16 vCPUs (AMD EPYC).", "r²SCAN single point with band energies (10 atoms, 196 k-points, bands at 121 k-points): 15 s on 16 vCPUs (AMD EPYC).", "Together these used 13 vCPU-minutes."]}}